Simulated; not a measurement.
{"formula": "Ca3Mg2Pt3In", "space_group": "Amm2", "property": "Bader charges", "method": {"name": "r²SCAN, with Bader's analysis of the density", "program": "our DFT code", "known_error": "In our tests on over 100 crystals, our DFT code's and VASP's mean charges of an element differed by 0.01 e in the median, and by about 0.3 e at most, in perchlorates, where our DFT code's match a calculation with all the electrons."}, "notes": ["Sites are numbered by element in the order of the structure's list, and are given only where an element's atoms differ by 0.05 e or more.", "A Bader charge is not an oxidation state: in a salt it's usually smaller, and in an alloy it also counts how the atoms share the space.", "Our own script averages the atoms' charges, and gives any maximum of the density on a bond between two like atoms of a non-metal or metalloid to those atoms.", "Electrons between the atoms, as in an electride, count as an atom's unless the density has a maximum there.", "The values leave out spin–orbit coupling."], "structure": {"cell": {"a": 4.238, "b": 12.652, "c": 7.329}, "sites": [["Ca", "2a", 0, 0, 0], ["Ca", "4d", 0, 0.2058, 0.3788], ["Mg", "4e", 0.5, 0.1224, 0.7097], ["Pt", "2a", 0, 0, 0.5886], ["Pt", "4e", 0.5, 0.1687, 0.0844], ["In", "2b", 0.5, 0, 0.3376]], "relaxed_in": "r²SCAN", "starting_structure": "a calculated one, made by putting other elements into a structure from the Materials Project or the Crystallography Open Database and relaxing it with the learned potential PET-OMat"}, "values": {"mean_charges_e": {"Ca": 1.37, "Mg": 1.44, "Pt": -2.37, "In": 0.1}, "charges_of_unlike_sites_e": {"Pt1": -2.67, "Pt2": -2.21}, "mean_basin_volumes_Å3": {"Ca": 13.8, "Mg": 7.7, "Pt": 38.7, "In": 23.5}}, "ground_state": {"method": "r²SCAN", "program": "our DFT code", "energy_above_hull_meV_per_atom": 11, "magnetic_order": "none"}, "run_times": {"this_property": ["Our DFT code, r²SCAN single point with Bader charges (9 atoms, 448 k-points): 40 s on 4 vCPUs (AMD EPYC)."]}}